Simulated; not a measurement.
{"formula": "Na6CuCl8", "space_group": "I4/mmm", "property": "effective masses", "method": {"name": "r²SCAN without spin–orbit coupling or phonons, as the bare bands' conductivity masses, averaged over each edge's carriers at 300 K", "program": "The DFT code and BoltzTraP2 26.3.1"}, "notes": ["A carrier's mass is the harmonic mean over directions.", "The distance to the next band is the least at one k-point, among the states within 0.1 eV of the edge.", "The moments are held in their order, which a real crystal may have lost at 300 K. Another order, even of nearly the same energy, can halve or double a heavy mass.", "Values are capped at 50 mₑ. A heavier mass is only rough, and the interpolation's noise can make it far too light.", "The remaining notes are on the crystal's structure and ground state.", "r²SCAN can choose the wrong magnetic order, or give one to a crystal that really has none."], "caution": "Some of these results are doubtful; see the notes after them.", "structure": {"cell": {"a": 7.888, "c": 11.02}, "sites": [["Na", "4c", 0, 0.5, 0], ["Na", "8f", 0.25, 0.25, 0.25], ["Cu", "2a", 0, 0, 0], ["Cl", "4d", 0, 0.5, 0.25], ["Cl", "4e", 0, 0, 0.2087], ["Cl", "8h", 0.231, 0.231, 0]], "relaxed_in": "r²SCAN", "starting_structure": "a calculated one from the Alexandria database"}, "values": {"electron_mass_mₑ": 14, "electron_masses_by_direction_mₑ": {"in the ab plane": 9.2, "along c": "over 50"}, "electron_density_of_states_mass_mₑ": 6.7, "effective_density_of_conduction_states_at_300_K_per_cm3": 4.3e+20, "distance_to_the_next_conduction_band_of_its_spin_eV": 3.96, "hole_mass_mₑ": 4.6, "hole_masses_by_direction_mₑ": {"in the ab plane": 3.1, "along c": "over 50"}, "hole_density_of_states_mass_mₑ": 4.7, "effective_density_of_valence_states_at_300_K_per_cm3": 2.6e+20, "distance_to_the_next_valence_band_of_its_spin_eV": 0.39}, "ground_state": {"method": "r²SCAN", "program": "dft", "energy_above_hull_meV_per_atom": 21, "magnetic_order": "antiferromagnetic"}, "notes_on_the_results": {"notes": ["Electrons: 9.21 mₑ in the ab plane and 210 along c, with a harmonic mean of 13.5. Their density-of-states mass, with all bands and valleys, is 6.67 mₑ. At the edge's own wavevector, the next band of its spin lies 4.61 eV higher. Among the states within 0.1 eV of the edge, that vertical distance falls to about 3.96 eV.", "Holes: 3.09 mₑ in the ab plane and 40000 along c, with a harmonic mean of 4.63. Their density-of-states mass, with all bands and valleys, is 4.75 mₑ. At the edge's own wavevector, the next band of its spin lies 0.39 eV lower. Among the states within 0.1 eV of the edge, that vertical distance is no smaller.", "The gap of these bands, 0.56 eV, is well under HSE06's, 2.48, but HSE06 can overstate the gaps of such compounds, so either may be the nearer.", "The magnetic cell is twice as large as the crystal's primitive cell. That folds the bands, so the next band can be the same one, brought from another wavevector.", "The remaining notes are on the crystal's structure and ground state.", "The crystal's relaxation began in space group Fm-3m with 15 atoms in the primitive cell, and didn't keep that symmetry.", "Without a U, the gap in r²SCAN of a compound with moments on an open d shell can be several times too narrow."], "on_the_method": {"known_error": "We have no test on magnets or on bands as narrow as its electrons' and holes', whose masses depend strongly on the functional, and whose real carriers often hop as small polarons."}}, "run_times": {"this_property": ["r²SCAN single point with band energies, 5 runs (30 atoms, 64 k-points, spin-polarised): from 9 s (bands at 1 k-point) to 3.2 min (bands at 320 k-points) on 16 vCPUs, summing to 6.2 min.", "BoltzTraP2, band interpolation and Boltzmann transport (30 atoms, 6 bands, 70 irreducible k-points): 2 s on 4 vCPUs (Intel Xeon).", "Together these used 99 vCPU-minutes."]}}